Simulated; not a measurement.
{"formula": "Co8N", "space_group": "Fm-3m", "property": "optical response and colour of a metal", "method": {"name": "r²SCAN", "program": "dft", "known_error": "In our tests on 21 metals, its reflectance near 633 nm missed the measured one by 4 percentage points in the median, but by 19 to 28 in copper, TiN and AuAl₂, and in an earlier test by 38 in VN."}, "notes": ["The spectrum is that of independent particles, without local fields or spin–orbit coupling. The free electrons' damping isn't calculated, but taken as 0.1 eV. The transitions between bands are smeared by 0.1 eV, and their lifetimes, which would smooth peaks and dips, are left out.", "A reflectance is a flat surface's at normal incidence, and the colour is that of its mirror reflection in daylight. They and ε are means over polarisations. The film is free-standing and has that mean ε, and the sunlight is AM1.5G. The sphere is far smaller than the wavelength, and a value for a range is a mean over photon energy. The dip is the lowest clear local minimum from 390 to 750 nm, and its place is only rough.", "These are the figures of the magnetic order that is given, and can change much with that order. The plasma energy and colour can be far off if the moments are false.", "The lowest plasmon is taken as the first energy at which ε₁ rises through zero with an ε₂ under 2, or under 5 if that zero is sharp.", "The remaining notes are on the crystal's structure and ground state.", "r²SCAN can give a metal moments that are too large, or that the real one lacks, and can choose the wrong order.", "r²SCAN puts the magnetic metals Cr, Fe and Co too low in energy beside many of their compounds, so this crystal's energy above the hull may be too high."], "values": {"unscreened_plasma_energy_of_free_electrons_eV": 3.21, "lowest_plasmon_eV": null, "interband_onset_eV": null, "reflectance_percent": {"450 nm": 49, "550 nm": 60, "633 nm": 62, "650 nm": 62}, "permittivity_at_633_nm": {"ε1": -5.3, "ε2": 26}, "dip_in_reflectance": {"wavelength_nm": 450, "reflectance_percent": 49}, "interband_ε2": {"0.5 eV": 113, "0.75 eV": 77, "1 eV": 56, "1.25 eV": 32, "1.5 eV": 27, "2 eV": 25, "3 eV": 18, "5 eV": 7.0}, "plasmonic_quality_−ε1/ε2_at_633_nm": 0.2, "colour_CIELAB": {"L*": 82, "a*": -3, "b*": 8, "C*": 9}, "sunlight_absorbed_by_an_opaque_piece_percent": 37, "daylight_through_a_10_nm_film_percent": 19, "absorption_of_a_small_sphere_in_water_um2_per_um3": {"400 to 700 nm": 14, "700 to 1350 nm": 4.3}, "mean_interband_ε2_from_800_to_2500_nm": 58}, "structure": {"cell": {"a": 7.171}, "sites": [["Co", "8c", 0.25, 0.25, 0.25], ["Co", "24e", 0.2617, 0, 0], ["N", "4a", 0, 0, 0]], "relaxed_in": "r²SCAN", "starting_structure": "a calculated one from the Open Quantum Materials Database"}, "ground_state": {"method": "r²SCAN", "program": "dft", "energy_above_hull_meV_per_atom": 86, "magnetic_order": "ferromagnetic"}, "notes_on_the_results": {"notes": ["The DFT code found the electrons' ground state again for the spectrum, with its own PAW datasets, at the structure that an earlier build had relaxed. The spectrum's ε₁ includes, at each photon energy, the part from the empty bands above those that are summed, and from the atoms' cores where their datasets allow that.", "The mean ε₁ first rises through zero at 0.38 eV, but with an ε₂ of 133 that is too damped to count as a plasmon. The mean ε has no plasmon up to 24 eV.", "The mean ε₂ of the transitions between bands is already over 1 at 0.3 eV, the lowest energy that is looked at, so no onset is given.", "The absorption of a small sphere of it in water has no strong, clear peak between 0.5 and 5 eV, but rises to 77 μm² per μm³ by 5 eV. The sphere's plasmon needs ε₁ near −3.5 and a small ε₂."]}, "run_times": {"this_property": ["r²SCAN single point with independent-particle optics (9 atoms, 1,024 k-points, 72 empty bands, k·p interpolation between the k-points, spin-polarised): 42 s on 16 vCPUs (Intel Xeon)."]}}